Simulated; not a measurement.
{"formula": "DyCr4Al8", "space_group": "I4/mmm", "property": "surface energy and work function", "of": {"face": "(1 0 1)", "terminations": ["half a plane of Al, with Al at 0.33 Å and Cr2Al2 at 1.01 Å beneath it as cut", "half a plane of Al, with DyCr2Al2 at 1.23 Å beneath it as cut"]}, "method": {"name": "r²SCAN on a slab", "program": "our DFT code", "known_error": "In our r²SCAN tests on four faces of Fe and Ni, work functions were 0.25 to 1.0 eV too low, and Fe's mean surface energy matched measurement; other magnets' are untested."}, "notes": ["The slab was started in the crystal's magnetic order, and no other was tried at the face.", "The surface stress is rough: in our test on one face of a metal, it went from 0.8 to 1.9 N/m with the mesh and the thickness.", "The moments are sizes, for each element's outermost atoms, however deep those lie. Each is within a sphere whose radius is about 0.4 of its atom's shortest bond, so a change in that bond at the face changes the value by that alone.", "The cut leaves half of one plane on each side, and a face that ends in a whole plane can have very different values.", "The cut breaks 21.4 Al–Al (2.82 to 3.23 Å), 17.1 Cr–Al (2.61 to 2.75 Å), 10.7 Dy–Al (3.14 to 3.29 Å), 4.3 Cr–Cr (2.59 Å) and 4.3 Dy–Cr (3.44 Å) bonds per nm², for the two new faces together.", "The slab's two sides differ, so its energy and stress are their means, and any pair of numbers is in the order of the terminations.", "The slab is bare and stoichiometric. A learned potential (PET-OMat) chose its cut and starting positions, from which r²SCAN relaxed it, with its middle held. A reconstruction may have been missed, and no other thickness was tried.", "The remaining notes are on the crystal's structure and ground state.", "Dy is calculated as trivalent, with its 4f electrons held in the core, so their moment and levels are left out. Its PAW file is pslibrary's, regenerated with an added f projector that was set by agreement with VASP.", "r²SCAN can give a metal moments that are too large, or that the real one lacks, and can choose the wrong order."], "structure": {"cell": {"a": 9.006, "c": 5.187}, "sites": [["Dy", "2a", 0, 0, 0], ["Cr", "8f", 0.25, 0.25, 0.25], ["Al", "8i", 0.3485, 0, 0], ["Al", "8j", 0.2747, 0.5, 0]], "relaxed_in": "r²SCAN", "starting_structure": "a calculated one from the Materials Project", "slab": {"atoms": 78, "thickness_A": 13.5, "surface_cell": {"a": 9.01, "b": 10.39, "gamma": 90.0}}}, "values": {"mean_surface_energy_J_per_m2": 1.64, "work_function_eV": [4.37, 4.01], "mean_tensile_surface_stress_averaged_over_directions_N_per_m": 0.2, "outer_atoms_move_out_from_slab_middle_A": [{"Al": -0.16}, {"Al": -0.09}], "moment_within_spheres_of_topmost_atoms_μB": [{"Cr": 3.21}, {"Cr": 3.48}], "their_moment_within_spheres_in_the_crystal_μB": [{"Cr": 2.89}, {"Cr": 2.89}]}, "ground_state": {"method": "r²SCAN", "program": "our DFT code", "energy_above_hull_meV_per_atom": 0, "magnetic_order_without_4f_moments": "antiferromagnetic"}, "notes_on_the_results": {"notes": ["Another cut of this face gives 1.64 J/m², as the mean of its two sides."]}, "run_times": {"this_property": ["The learned potential PET-OMat, first guess at the structure, which DFT may not use (26 atoms): 7 s on 4 vCPUs (AMD EPYC).", "The learned potential PET-OMat, screening and relaxations of candidate slabs, 4 runs: from 43 s (at most 96 atoms, 1 face) to 2.6 min (at most 200 atoms, 6 faces) on 16 vCPUs, summing to 5.7 min.", "Our DFT code, r²SCAN relaxation in a fixed cell, 5 runs (spin-polarised, cell with vacuum): from 2.0 min (52 atoms, 21 k-points, 7 steps) to 4.8 min (78 atoms, 16 k-points, 6 steps) on 16 vCPUs (Intel Xeon), summing to 18 min.", "Our DFT code, r²SCAN single point, 8 runs (spin-polarised): from 2.2 min (52 atoms, 55 k-points, cell with vacuum) to 9.4 min (78 atoms, 36 k-points, cell with vacuum) on 16 vCPUs, summing to 39 min.", "Together these used 17 vCPU-hours.", "These runs were for 5 cuts of its faces together."]}}